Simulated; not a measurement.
{"formula": "RbAcSiO4", "space_group": "P2_1/m", "property": "spin–orbit splittings at the band edges", "method": {"name": "r²SCAN with spin–orbit coupling", "program": "dft", "known_error": "In our tests on 11 semiconductors with no atom heavier than tellurium, r²SCAN's split-off energies were typically 5% under the measured ones (in Carrier and Wei, arXiv:cond-mat/0403409), while its gaps are usually too narrow, and its spin splittings have had only one test against measurement (Sakano et al., arXiv:1205.3005)."}, "notes": ["The bands, and so the gap, were made self-consistent with spin–orbit coupling, with no atom moved.", "The crystal has an inversion, which with time reversal keeps every level twofold, so no band's spins are split.", "Coordinates of k are in the reciprocal axes of the conventional cell.", "The remaining notes are on the crystal's structure and ground state.", "The gap in r²SCAN is typically 20 to 30% too narrow, by our tests."], "structure": {"cell": {"a": 6.092, "b": 5.642, "c": 7.731, "beta": 103.39}, "sites": [["Rb", "2e", 0.2221, 0.25, 0.4374], ["Ac", "2e", 0.26, 0.25, 0.941], ["Si", "2e", 0.7298, 0.25, 0.8241], ["O", "2e", 0.8829, 0.25, 0.0313], ["O", "2e", 0.904, 0.25, 0.694], ["O", "4f", 0.4382, 0.5204, 0.1954]], "relaxed_in": "r²SCAN", "starting_structure": "a calculated one from the Alexandria database"}, "values": {"r²SCAN_gap_without_the_coupling_eV": 4.85, "r²SCAN_gap_with_the_coupling_eV": 4.81, "valence_top_at": "near k = (0, 0.31, 0)", "conduction_bottom_at": "Γ", "valence_spin_splitting_meV": 0, "valence_spin_splitting_coefficient_α_eV_Å": 0, "conduction_spin_splitting_meV": 0, "conduction_spin_splitting_coefficient_α_eV_Å": 0}, "ground_state": {"method": "r²SCAN", "program": "dft", "energy_above_hull_meV_per_atom": 29, "magnetic_order": "none"}, "notes_on_the_results": {"notes": ["Without the coupling, neither edge is a threefold level that lies clear of the other bands, so no split-off energy is given."]}, "run_times": {"this_property": ["r²SCAN+SOC single point with band energies (14 atoms, 36 k-points, with a search for the band edges over many further k-points): 4.6 min on 16 vCPUs (Intel Xeon)."]}}